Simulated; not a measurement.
{"subject": "A step of wet etching: the Zn–O bond of Zn(OH)(H₂O)₂–OIn(OH)₂(H₂O), attacked in water by H₃O⁺ (hydrolysis), with 3 further water molecules", "context": "The cluster is a free molecule that stands for one site of an oxide of In, Ga, Zn or Sn, such as IGZO or ITO, with no lattice to hold it. A metal starts with at most four neighbours here, fewer than it has in many solids, and so may react far more easily than its film. Its levels include its uptake of water, which is taken to be fast, so they aren't like for like with a nonmetal's. It can take up only the case's own few waters, which it shares with any second metal, so it may still have too few. The etchant is met in acid baths. Clusters and etchants are crossed systematically, so this needn't be a workable etch, and one step's rate isn't a film's etch rate.", "cluster_smiles": "[OH][In]([OH])(<-[OH2])[O:2][Zn:1]([OH])(<-[OH2])<-[OH2]", "etchant_smiles": "[OH3+:3]", "numbered_atoms": "1 is the centre, 2 leaves it, and 3 or an atom like it attacks. Protons on N, O, S and halogens are free to move, so the names are of the starting forms.", "total_charge": 1, "method": {"search": "A learned potential (OrbMol-v2), with a correction for the solvent that we fitted to DFT, searched at random for the complexes, intermediates and saddles, with protons passing directly or by way of the other molecules. It kept only paths on which the named etchant breaks the named bond, though a water may bind the centre too, and which leave the cluster's other bonds whole. So an attack by another of the molecules, on another bond or on a capping group may be faster. It also left out structures with a further bridge to a metal, which can be much lower. Most of that search ran on a quicker network that we taught to copy the potential, which then refined the lowest. A second search tried more of the waters on each metal, and other ways of sharing them and their protons, at the minima and saddles of the likelier paths, and a third did so again at those that then seemed to decide the barrier. DFT converged those that seemed clearly lower, and ωB97M-V chose among them. B3LYP-D4 binds each of a metal's ligands about 10 kJ/mol more weakly than ωB97M-V. That, and its liking for H₃O⁺, were then allowed for in choosing those forms, the paths and the side wells. All structures are closed shells, so no path by way of radicals, or of the solid's own electrons and holes, was searched.", "structures_and_vibrations": "B3LYP-D4 in PySCF, in a C-PCM continuum of water with SMD's radii (but at least 2 Å for metals), then converged the lowest candidates, followed each saddle downhill to both its ends by relaxations in short steps, and gave the vibrations, by differences of its forces. Its basis is def2-SVP on H to F, and def2-TZVP on heavier atoms without the main groups' f functions, with diffuse functions on N, chalcogens and halogens. Every structure, vibration and energy here is from DFT or beyond. ", "energies": "Final energies are single points by PySCF, in the def2-TZVPD basis with density fitting, in SMD's continuum of water at 25 °C, with SMD18's radii for Br and I and at least 2 Å for each metal. Elements past Kr have def2's scalar-relativistic core potentials, and there is no other relativity, no spin–orbit coupling and no counterpoise correction. The second continuum is C-PCM, with 1.2 times the van der Waals radii (1.32 Å for H, and at least 2.4 Å for metals) and no surface tensions. The values in a vacuum are on the same structures. There most ions with two or more negative charges don't bind their last electrons, which only the basis holds in. CCSD(T) is a composite estimate of its basis limit in a vacuum, with ωB97M-V's solvation energy added: Hartree–Fock in quadruple zeta, MP2's correlation extrapolated from triple and quadruple zeta (both by PySCF), and Psi4's DLPNO-CCSD(T) less its local MP2 in triple zeta, with its normal cut-offs, but for a tight one on pairs and looser ones on triples. The bases are jun-cc-pV(n+d)Z for H, B to F and Al to Cl, cc-pwCVnZ for the d block, and aug-cc-pwCVnZ less its highest diffuse shell for the heavier p block, with core potentials from Cu on. The d block's outer cores and the heavier p block's d shells are correlated, and other cores are frozen. On 14 small reactions of ours, the local approximation was 0.014 eV (0.6% of their mean size) from canonical CCSD(T) on average, and at most 0.04 eV (3%), and bound every complex a little too weakly.", "charges_and_bond_orders": "Charges, Wiberg's bond orders (both in intrinsic atomic orbitals) and frontier levels are ωB97M-V's in SMD. Atoms are numbered by their lines in that point's own structure, and angles are in degrees.", "free_energies": "A free energy adds to each method's energy the zero-point and thermal terms of a rigid rotor and harmonic oscillator, with Grimme's free-rotor entropy for soft modes, at 1 mol/L. Each state is the lowest arrangement that was found for it, with no symmetry number or entropy of conformers, so values are for one bond. Changes of conformer and of hydrogen bonds, the moves of protons away from an intermediate's centre or within the reactants' and products' complexes, and a metal's uptake of water are all taken to be fast.", "barriers_and_rates": "The barrier is the largest rise in free energy along the path, from the separate reactants, their complex, or any intermediate that is reached before that rise's top. B3LYP-D4, with estimated thermal terms, judges which minima off the path are so reached. But where such a minimum seemed deep enough to raise the barrier, and its way in lay within about 30 kJ/mol of that top, ωB97M-V at 25 °C settles it for all methods. Every method's barrier is along the path that is lowest by ωB97M-V, which needn't be its own lowest. Rates are Eyring's, with no tunnelling or recrossing. The continuum is that of pure water at 25 °C at every temperature, which is a rough stand-in for a hot or concentrated bath, and its own entropy is counted in the energy. Bringing molecules together costs a gas's entropy here, so a barrier from the separate reactants probably grows too fast with temperature, by roughly 15 kJ/mol in 100 K, and these rates give no reliable activation energy."}, "known_errors": "These calculations missed their check against measurements, in every method. On 31 measured rates of molecules in water, ωB97M-V's barriers are 13 kJ/mol (17%) off on average, which is over a hundredfold in rate. It orders 49 of 53 clearly different pairs of molecules' rates rightly, but its differences are about as far off as the measured ones are large. Against 19 etch rates of Si, Ge and their compounds, each taken as one site's barrier, it's 27 kJ/mol (30%) off, and orders only 16 of 21 clear pairs rightly, so it doesn't predict selectivities. Its 22 activation energies are 30 kJ/mol (51%) too low on average. No molecule tested an oxidation, fluoride's attack on Si, or any bond of Si or Ge but Si–O, and nothing tested HfO₂, ZrO₂, a low-k film or any III–V compound but AlN. For metals, ωB97M-V's barriers are 15 kJ/mol (29%) too low on average for eight exchanges on dissolved Al and Ga. Against nine etch rates of metals' oxides they are 44 (54%) too low, and order only 8 of 14 clear pairs rightly. Water's own path also runs in such a bath, so a barrier above water's doesn't mean that this etchant slows the step. In our own tests, three new searches in place of the one, with an earlier and less thorough way of following them up, moved 102 barriers by 4 kJ/mol (6%) on average, 13 of them by over 10, and by at most 26. Converging and vibrating the structures again in a triple-zeta basis on every atom moved 21 smaller cases' barriers by 1.2 kJ/mol (1.4%) on average, and by at most 4. The forces leave out the grid's response. Adding it, on a finer grid, moved 34 structures' free energies by 0.3 kJ/mol on average (0.4% of a typical barrier), and by at most 3.", "separate_reactants": {"about": "The zero of every level is the cluster alone at 1 mol/L, and the etchant together with its waters at 1 mol/L, each in the continuum. The cluster's form has OH(In) and OH(In)(Zn) in place of the named form's O(In)(Zn) and OH₂(In), since none was found that is clearly lower by ωB97M-V. Its metal has taken up no more water there, so the other levels include any that it then binds.", "cluster": {"centre": "Zn2", "centre's_charge": 1.56, "centre's_neighbours": [{"atoms": "Zn2–O5", "group": "OH(In), which leaves", "length_ang": 1.995, "bond_order": 0.16, "charge": -1.03, "hydrogen_bonds_accepted": 0}, {"atoms": "Zn2–O1", "group": "OH", "length_ang": 1.892, "bond_order": 0.28, "charge": -1.2, "hydrogen_bonds_accepted": 0, "angle_from_the_leaving_atom": 127}, {"atoms": "Zn2–O3", "group": "OH₂", "length_ang": 2.065, "bond_order": 0.12, "charge": -0.85, "hydrogen_bonds_accepted": 0, "angle_from_the_leaving_atom": 99}, {"atoms": "Zn2–O4", "group": "OH₂", "length_ang": 2.064, "bond_order": 0.12, "charge": -0.85, "hydrogen_bonds_accepted": 0, "angle_from_the_leaving_atom": 97}], "highest_filled_eV": -10.295, "lowest_empty_eV": 0.027}, "etchant_with_its_waters": {"molecules": "H₃O⁺ + 3 H₂O", "highest_filled_eV": -12.24, "imaginary_modes_counted_as_real_per_cm": ["30i"]}}, "mechanism": "hydrolysis, in which the metal's uptake of water isn't counted as a step of its own", "lowest_path_found": [{"point": "the reactants' complex", "molecules": "InZnH₁₄O₉⁺ + 2 H₂O", "free_energy_at_25_C_kJ_per_mol": {"ωB97M-V": -57.8, "PBE0-D3(BJ)": -47.8, "r²SCAN-D4": -57.4, "LC-ωPBE-D3(BJ)": -46.4, "ωB97M-V in C-PCM": -70.5}, "energy_without_thermal_terms_by_ωB97M-V_kJ_per_mol": -133.7, "centre": "Zn6", "centre's_charge": 1.57, "centre's_neighbours": [{"atoms": "Zn6–O5", "group": "OH(In), which leaves", "length_ang": 2.1, "bond_order": 0.12, "charge": -0.96, "hydrogen_bonds_accepted": 1}, {"atoms": "Zn6–O7", "group": "OH₂", "length_ang": 2.176, "bond_order": 0.1, "charge": -0.8, "hydrogen_bonds_accepted": 0, "angle_from_the_leaving_atom": 175}, {"atoms": "Zn6–O8", "group": "OH₂", "length_ang": 2.148, "bond_order": 0.11, "charge": -0.83, "hydrogen_bonds_accepted": 0, "angle_from_the_leaving_atom": 98}, {"atoms": "Zn6–O9", "group": "OH₂", "length_ang": 2.15, "bond_order": 0.11, "charge": -0.82, "hydrogen_bonds_accepted": 0, "angle_from_the_leaving_atom": 90}, {"atoms": "Zn6–O11", "group": "OH₂", "length_ang": 2.131, "bond_order": 0.11, "charge": -0.83, "hydrogen_bonds_accepted": 0, "angle_from_the_leaving_atom": 90}, {"atoms": "Zn6–O12", "group": "OH₂", "length_ang": 2.122, "bond_order": 0.12, "charge": -0.83, "hydrogen_bonds_accepted": 0, "angle_from_the_leaving_atom": 91}]}, {"point": "saddle 1", "what": "Between the two ends of its descents, Zn6–O5 breaks.", "unstable_mode_per_cm": "88i", "that_mode_mostly_changes": ["O5–Zn6"], "free_energy_at_25_C_kJ_per_mol": {"ωB97M-V": -29.9, "PBE0-D3(BJ)": -20.1, "r²SCAN-D4": -35.5, "LC-ωPBE-D3(BJ)": -19.5, "ωB97M-V in C-PCM": -46.6}, "energy_without_thermal_terms_by_ωB97M-V_kJ_per_mol": -104.8, "centre": "Zn6", "centre's_charge": 1.57, "centre's_neighbours": [{"atoms": "Zn6–O5", "group": "OH(In), which leaves", "length_ang": 2.815, "bond_order": 0, "charge": -0.94, "hydrogen_bonds_accepted": 1}, {"atoms": "Zn6–O7", "group": "OH₂", "length_ang": 2.089, "bond_order": 0.12, "charge": -0.81, "hydrogen_bonds_accepted": 0, "angle_from_the_leaving_atom": 160}, {"atoms": "Zn6–O8", "group": "OH₂", "length_ang": 2.071, "bond_order": 0.14, "charge": -0.84, "hydrogen_bonds_accepted": 0, "angle_from_the_leaving_atom": 95}, {"atoms": "Zn6–O9", "group": "OH₂", "length_ang": 2.074, "bond_order": 0.14, "charge": -0.85, "hydrogen_bonds_accepted": 0, "angle_from_the_leaving_atom": 89}, {"atoms": "Zn6–O11", "group": "OH₂", "length_ang": 2.112, "bond_order": 0.12, "charge": -0.84, "hydrogen_bonds_accepted": 0, "angle_from_the_leaving_atom": 60}, {"atoms": "Zn6–O12", "group": "OH₂", "length_ang": 2.083, "bond_order": 0.13, "charge": -0.83, "hydrogen_bonds_accepted": 0, "angle_from_the_leaving_atom": 83}]}, {"point": "the products' complex", "molecules": "ZnH₁₂O₆²⁺ + InH₆O₅⁻", "free_energy_at_25_C_kJ_per_mol": {"ωB97M-V": -41.3, "PBE0-D3(BJ)": -25.1, "r²SCAN-D4": -42.7, "LC-ωPBE-D3(BJ)": -28.4, "ωB97M-V in C-PCM": -58.7}, "energy_without_thermal_terms_by_ωB97M-V_kJ_per_mol": -104.1, "centre": "Zn6", "centre's_charge": 1.57, "centre's_neighbours": [{"atoms": "Zn6–O5", "group": "OH(In), which leaves", "length_ang": 3.913, "bond_order": 0, "charge": -0.94, "hydrogen_bonds_accepted": 1}, {"atoms": "Zn6–O7", "group": "OH₂", "length_ang": 2.173, "bond_order": 0.1, "charge": -0.8, "hydrogen_bonds_accepted": 0}, {"atoms": "Zn6–O8", "group": "OH₂", "length_ang": 2.086, "bond_order": 0.13, "charge": -0.85, "hydrogen_bonds_accepted": 0}, {"atoms": "Zn6–O9", "group": "OH₂", "length_ang": 2.082, "bond_order": 0.13, "charge": -0.86, "hydrogen_bonds_accepted": 0}, {"atoms": "Zn6–O10", "group": "OH₂", "length_ang": 2.177, "bond_order": 0.1, "charge": -0.8, "hydrogen_bonds_accepted": 0}, {"atoms": "Zn6–O11", "group": "OH₂", "length_ang": 2.091, "bond_order": 0.13, "charge": -0.85, "hydrogen_bonds_accepted": 0}, {"atoms": "Zn6–O12", "group": "OH₂", "length_ang": 2.173, "bond_order": 0.1, "charge": -0.8, "hydrogen_bonds_accepted": 0}]}], "barrier": {"at_25_C_kJ_per_mol": {"ωB97M-V": 27.9, "PBE0-D3(BJ)": 27.7, "r²SCAN-D4": 22.0, "LC-ωPBE-D3(BJ)": 26.9}, "range_over_the_methods_kJ_per_mol": 5.9, "that_range_as_percent_of_ωB97M-V's_barrier": 21, "by_ωB97M-V_it_runs": "from the reactants' complex to saddle 1", "its_parts_by_ωB97M-V_kJ_per_mol": {"energy_in_a_vacuum": 56.6, "the_continuum": -27.7, "zero_point_energy": -3.9, "thermal_enthalpy": -2.6, "minus_T_times_entropy": 5.5}, "the_same_rise_by_the_structures'_B3LYP-D4_kJ_per_mol": 29.5}, "rates": [{"celsius": 25, "barrier_by_ωB97M-V_kJ_per_mol": 27.9, "log10_of_the_rate_per_second_with_1_mol_per_L_of_etchant": {"ωB97M-V": 7.9, "PBE0-D3(BJ)": 7.9, "r²SCAN-D4": 8.9, "LC-ωPBE-D3(BJ)": 8.1, "ωB97M-V in C-PCM": 8.6}}, {"celsius": 80, "barrier_by_ωB97M-V_kJ_per_mol": 28.8, "log10_of_the_rate_per_second_with_1_mol_per_L_of_etchant": {"ωB97M-V": 8.6, "PBE0-D3(BJ)": 8.6, "r²SCAN-D4": 9.5, "LC-ωPBE-D3(BJ)": 8.8, "ωB97M-V in C-PCM": 9.2}}, {"celsius": 160, "barrier_by_ωB97M-V_kJ_per_mol": 30.2, "log10_of_the_rate_per_second_with_1_mol_per_L_of_etchant": {"ωB97M-V": 9.3, "PBE0-D3(BJ)": 9.3, "r²SCAN-D4": 10.0, "LC-ωPBE-D3(BJ)": 9.4, "ωB97M-V in C-PCM": 9.8}}], "net_reaction": {"about": "That bond's reaction with the neutral reagent, between separate molecules in the continuum with no explicit water, each at 1 mol/L but for water, which is pure. The form of [OH][Zn](<-[OH2])(<-[OH2])[O][In]([OH])([OH])<-[OH2] that is used has OH(In) and OH(In)(Zn) in place of the named form's O(In)(Zn) and OH₂(In), since none was found that is clearly lower by ωB97M-V. Against eight measured equilibria, ωB97M-V's net reactions are 28 kJ/mol (109%) too favourable for the four in which HF replaces a borate's OH, and 6 (47%) off on average for the rest.", "smiles": "O + [OH][Zn](<-[OH2])(<-[OH2])[O][In]([OH])([OH])<-[OH2] >> [OH][In]([OH])([OH])<-[OH2] + [OH][Zn]([OH])(<-[OH2])<-[OH2]", "free_energy_at_25_C_kJ_per_mol": {"ωB97M-V": 57.3, "PBE0-D3(BJ)": 64.5, "r²SCAN-D4": 64.8, "LC-ωPBE-D3(BJ)": 61.2, "CCSD(T)": 54.2, "ωB97M-V in C-PCM": 79.0}, "energy_without_thermal_terms_by_ωB97M-V_kJ_per_mol": 100.3}, "starts_in_the_search": 11491, "series": ["Zn(OH)(H₂O)₂ bound to a metal through O, in which what changes is the group that leaves", "Zn(OH)(H₂O)₂–OIn(OH)₂(H₂O) with each etchant"], "structures_ang": {"the separate cluster": ["O -0.963 1.696 3.061", "Zn -0.475 0.694 1.532", "O 1.407 -0.132 1.733", "O -1.546 -1.022 1.121", "O -0.326 1.356 -0.344", "In 0.447 -0.054 -1.745", "O 0.834 0.687 -3.608", "O 2.078 -0.802 -0.687", "O -1.106 -1.399 -1.400", "H -1.782 2.187 2.902", "H 1.758 -0.433 0.825", "H 1.451 -0.904 2.319", "H 0.118 2.216 -0.406", "H -2.498 -0.946 1.291", "H -0.008 0.839 -4.066", "H 2.913 -0.426 -1.006", "H -1.442 -1.255 0.132", "H -0.860 -2.301 -1.656"], "the reactants' complex": ["O -1.338 -2.333 -0.753", "In 0.671 -2.300 -0.178", "O 0.743 -2.170 1.891", "O 1.996 -3.605 -1.025", "O 0.907 -0.238 -0.610", "Zn -0.356 1.099 0.403", "O -1.507 2.619 1.452", "O -2.040 -0.211 0.653", "O 1.157 2.621 0.276", "O -1.751 -0.569 -2.746", "O 0.383 0.399 2.275", "O -1.256 1.704 -1.420", "O 3.224 0.873 0.202", "H -1.758 -3.204 -0.704", "H 1.553 -2.564 2.248", "H 1.746 -3.760 -1.950", "H -0.668 2.247 -1.967", "H -2.418 2.699 1.125", "H -1.905 -1.078 0.170", "H -2.172 -0.447 1.583", "H 1.149 3.237 1.025", "H 2.041 2.173 0.293", "H -2.662 -0.648 -3.069", "H -1.649 -1.288 -2.064", "H -1.596 2.431 2.400", "H 0.579 -0.591 2.206", "H 1.229 0.818 2.496", "H 0.821 -0.083 -1.564", "H -1.464 0.892 -1.966", "H 2.475 0.328 -0.159", "H 3.862 0.951 -0.524"], "saddle 1": ["O -0.871 -1.601 -1.090", "In 0.940 -1.922 -0.048", "O 0.884 -1.488 2.000", "O 2.402 -3.148 -0.851", "O 1.638 0.036 -0.519", "Zn -0.360 1.726 0.519", "O -1.293 3.436 1.271", "O -1.905 0.390 0.179", "O -0.078 0.844 2.375", "O -0.557 0.187 -3.031", "O 1.665 2.322 0.580", "O -0.554 2.321 -1.467", "O -0.050 -4.039 0.505", "H -1.396 -2.405 -1.213", "H 0.434 -2.191 2.492", "H 3.122 -2.591 -1.182", "H 0.177 2.885 -1.764", "H -1.963 3.835 0.691", "H -1.577 -0.441 -0.312", "H -2.279 0.069 1.014", "H 0.298 -0.110 2.269", "H 0.573 1.325 2.909", "H -0.713 -0.558 -2.383", "H -1.296 0.152 -3.656", "H -1.724 3.332 2.136", "H 1.903 1.442 0.124", "H 1.889 3.025 -0.051", "H 1.555 0.183 -1.473", "H -0.568 1.538 -2.099", "H 0.549 -4.607 1.016", "H -0.843 -3.946 1.058"], "the products' complex": ["O -0.897 -2.070 -0.972", "In 0.819 -2.487 0.161", "O 0.075 -1.623 1.972", "O 1.610 -3.487 -1.912", "O 2.188 -0.942 -0.241", "Zn -0.715 1.658 0.110", "O -2.209 2.619 1.363", "O -2.038 0.064 -0.136", "O 0.175 0.913 1.838", "O 0.432 3.502 0.275", "O 0.755 0.967 -1.207", "O -1.722 2.640 -1.548", "O 1.384 -4.362 0.838", "H -1.490 -2.835 -1.011", "H 0.573 -1.951 2.735", "H 2.531 -3.791 -1.862", "H -1.129 3.141 -2.132", "H -1.875 2.876 2.237", "H -2.508 -0.149 0.684", "H -1.610 -0.813 -0.453", "H 0.160 -0.120 1.913", "H 1.106 1.173 1.908", "H 0.405 3.912 1.154", "H 1.375 3.376 0.081", "H -2.580 3.431 0.982", "H 1.343 0.209 -0.846", "H 0.383 0.640 -2.040", "H 2.835 -1.236 -0.899", "H -2.182 2.013 -2.130", "H 1.215 -4.408 1.791", "H 1.592 -2.860 -2.652"]}, "run_times": ["search by a learned potential (OrbMol-v2) plus a model of solvation (31 atoms): 635 s on 32 vCPUs (AMD EPYC).", "convergence of saddles, with the descents to their ends, by B3LYP-D4 in C-PCM water, in PySCF, 2 runs (31 atoms): 854 to 905 s each on 16 vCPUs (Intel Xeon).", "relaxation of the lowest candidates by B3LYP-D4 in C-PCM water, in PySCF, 4 runs (31 atoms): 234 to 587 s each on 16 vCPUs (AMD EPYC, Intel Xeon).", "search by a learned potential (OrbMol-v2) plus a model of solvation, 8 runs (11 to 31 atoms): 84 to 952 s each on 16 vCPUs (AMD EPYC, Intel Xeon).", "vibrations by B3LYP-D4 in C-PCM water, in PySCF, 5 runs (31 atoms): 789 to 1,172 s each on 32 vCPUs (AMD EPYC, Intel Xeon).", "def2-TZVPD single points in PySCF, in four functionals in SMD water, and in ωB97M-V also in C-PCM and a vacuum, 6 runs (31 atoms): 888 to 1,199 s each on 8 vCPUs (AMD EPYC, Intel Xeon).", "relaxation of the lowest candidates by B3LYP-D4 in C-PCM water, in PySCF (18 atoms): 431 s on 8 vCPUs (AMD EPYC).", "vibrations by B3LYP-D4 in C-PCM water, in PySCF (18 atoms): 409 s on 16 vCPUs (AMD EPYC).", "relaxation of the lowest candidates by B3LYP-D4 in C-PCM water, in PySCF, 4 runs (3 to 13 atoms): 17 to 191 s each on 4 vCPUs (AMD EPYC, Intel Xeon).", "vibrations by B3LYP-D4 in C-PCM water, in PySCF, 4 runs (3 to 13 atoms): 7 to 200 s each on 4 vCPUs (AMD EPYC, Intel Xeon).", "search by a learned potential (OrbMol-v2) plus a model of solvation, 2 runs (3 to 10 atoms): 10 to 211 s each on 4 vCPUs (AMD EPYC).", "def2-TZVPD single points in PySCF, in four functionals in SMD water, and in ωB97M-V also in C-PCM and a vacuum, 5 runs (3 to 18 atoms): 18 to 536 s each on 4 vCPUs (AMD EPYC)."]}